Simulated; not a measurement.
{"formula": "C20H4F10O6", "space_group": "P2_1/c", "property": "point defect", "of": {"defect": "C vacancy", "site": ["C", "4e", 0.3313, 0.6954, 0.4229]}, "method": {"name": "HSE06 supercell at one k-point, with the atoms held where r²SCAN+rVV10 left them after a search in PBEsol, and corrected for its size", "program": "VASP 6.6.1, with our DFT code for the band gap and the permittivities, and pydefect 0.10.1 for the correction"}, "notes": ["Charges from +2 to −2 were calculated, in a supercell of 160 atoms whose images lie 11.6 Å apart. There, at one mean-value k-point, away from Γ, VASP relaxed 16 defect structures with PBEsol, and then, with r²SCAN+rVV10, the best at each charge that the defect held. A relaxation stops, often at its first step in the second functional, once it is predicted to gain under 4 meV more in the first or 8 meV in the second, and that gain is counted. One that runs out of steps may have up to 50 meV left. The size correction (after Kumagai and Oba) uses a static permittivity of 2.4 to 3.2 by axis. Of three sites it is on the one that is lowest at a charge of 0, by 0.71 and 0.72 eV in PBEsol. Its other charges were started only there, and on another site its levels may differ. Of the ten sites that C has, only three were calculated.", "Only the nearest neighbours are listed, so longer bonds may be left out.", "The remaining notes are on the crystal's structure and ground state.", "In a crystal of molecules, the gap in r²SCAN+rVV10 was typically 35 to 45% narrower than by G₀W₀ in our tests."], "caution": "Some of these results are doubtful; see the notes after them.", "values": {"host_band_gap_eV": 4.66, "stable_charges": [0, -1], "transition_levels": [{"charges": "0/-1", "above_valence_band_eV": 3.77, "below_conduction_band_eV": 0.88}]}, "structure": {"cell": {"a": 5.846, "b": 9.977, "c": 16.893, "beta": 108.88}, "sites": [["C", "4e", 0.0089, 0.187, 0.381], ["C", "4e", 0.0348, 0.0758, 0.3355], ["C", "4e", 0.1468, 0.1993, 0.8831], ["C", "4e", 0.2023, 0.0779, 0.2932], ["C", "4e", 0.3144, 0.1983, 0.8411], ["C", "4e", 0.3433, 0.1906, 0.2957], ["C", "4e", 0.3313, 0.6954, 0.4229], ["C", "4e", 0.409, 0.6732, 0.9564], ["C", "4e", 0.4746, 0.1878, 0.1784], ["C", "4e", 0.4674, 0.5618, 0.984], ["H", "4e", 0.1483, 0.6741, 0.4228], ["H", "4e", 0.4552, 0.6175, 0.4574], ["O", "4e", 0.2757, 0.1854, 0.1282], ["O", "4e", 0.3141, 0.6881, 0.3353], ["O", "4e", 0.4704, 0.6908, 0.2369], ["F", "4e", 0.0997, 0.0327, 0.6674], ["F", "4e", 0.1219, 0.0927, 0.9272], ["F", "4e", 0.1469, 0.6847, 0.0768], ["F", "4e", 0.2314, 0.5305, 0.7515], ["F", "4e", 0.4558, 0.0914, 0.8471]], "relaxed_in": "r²SCAN+rVV10", "starting_structure": "a measured one from the Crystallography Open Database"}, "ground_state": {"method": "r²SCAN+rVV10", "program": "our DFT code", "energy_above_hull_meV_per_atom": 429, "magnetic_order": "none"}, "notes_on_the_results": {"notes": ["VASP then ran HSE06 on two of the defect's structures and on the perfect cell, with the atoms held. Those are the states that were stable in r²SCAN or might become so, and the hybrid hasn't tested any other charge. The valence-band top is the perfect cell's highest level, moved by r²SCAN's step from its k-point to the true top, and the gap of 4.7 eV is HSE06's by our DFT code.", "As the Fermi level rises through the gap, the defect's charge goes from 0 to −1. (0/−1) lies 3.77 eV above the valence-band top and 0.88 eV below the conduction-band bottom. No positive state was found to be stable in the gap.", "Counting from the valence-band top, the study from r²SCAN+rVV10's energies, in the same gap, has (0/−1) at 3.50 eV.", "At a charge of 0, one H atom nearby moves 1.6 Å, into the empty site, and then has 1 O at 0.98 Å, while one other H atom moves 1.0 Å, and 4 atoms have between them formed 1 H–O bond of 0.98 Å and 1 C–H bond of 1.07 Å. At a charge of −1, with one unpaired electron and 66% of the atoms' spin on two C, one H atom nearby moves 2.1 Å, into the empty site, and then has 1 C at 1.09 Å, while one other H atom moves 1.4 Å, and 3 atoms have between them formed 2 C–H bonds of 1.09 Å.", "At a charge of −1, HSE06 leaves a force of 0.8 eV/Å, net of any in the perfect cell, on an atom, so that state might gain up to some tenths of an eV by relaxing.", "HSE06 often makes so wide a gap too narrow, by a few tenths of an eV or, in the widest, by over 2 eV, so levels may lie further from one edge or both than is given, and one just inside the true gap may be missed.", "The remaining notes are on the crystal's structure and ground state.", "Its volume ends 5% smaller than in the measured structure from which it began. The calculation leaves out thermal and zero-point expansion."], "on_the_method": {"known_error": "This sort of defect wasn't checked systematically, but donors' levels deeper than 0.1 eV were 0.3 eV from measured ones on average, and anion vacancies' 0.5 eV."}}, "run_times": {"this_property": ["Our DFT code, r²SCAN single point, 2 runs (80 atoms): 10 s (12 k-points) and 39 s (48 k-points) on 16 vCPUs (Intel Xeon).", "Our DFT code, r²SCAN single point with band energies, 3 runs (80 atoms): from 29 s (12 k-points, bands at 20 k-points) to 36 s (12 k-points, bands at 46 k-points) on 16 vCPUs (Intel Xeon), summing to 94 s.", "Our DFT code, HSE06 single point with band energies (80 atoms, 6 k-points, bands at 1 k-point): 3.0 min on 32 vCPUs (Intel Xeon).", "Our DFT code, r²SCAN DFPT Γ-point phonons, permittivity and Born charges with their ground state (80 atoms, 12 k-points, further k-points of its own for the field's response): 7.8 min on 16 vCPUs (Intel Xeon).", "pydefect, finite-size charge corrections, 14 runs: 2 to 4 s each on 4 vCPUs (AMD EPYC), summing to 36 s.", "Its runs, timed or not, include those on the perfect crystal, and the semilocal search for the defect's structures."]}}